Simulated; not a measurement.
{"material": "amorphous Ge₃₅Sb₁₄Se₅₁", "nominal_atomic_percent": {"Ge": 35.0, "Sb": 14.0, "Se": 51.0}, "how_its_cells_were_made": "A learned potential (a NEP) cooled 6 melts of about 100 atoms (starting temperature 1200 K) at 0.7 K/ps, under 0.3 GPa, and another, PET-MAD, annealed them. VASP, in r²SCAN+rVV10 without spin, then relaxed each glass's atoms and volume at 0 K. The melts were cooled under a load, which was chosen to bring six trial glasses near their measured densities. So fast a quench leaves more disorder than a real glass has, and the composition may really crystallise or unmix.", "cell": "Number 3 of 6. One cell's values scatter about the glass's.", "atoms_in_the_cell": {"Ge": 35, "Sb": 14, "Se": 51}, "structure": {"method": "A learned potential's quench, last relaxed in r²SCAN+rVV10 by our DFT code.", "cubic_cell_side_angstrom": 14.08, "positions_angstrom": {"Ge": [[11.22, 2.62, 10.9], [13.88, 4.09, 7.5], [1.9, 10.28, 2.48], [13.33, 13.41, 9.8], [9.33, 3.12, 5.99], [12.57, 4.34, 9.74], [11.98, 1.17, 5.39], [4.83, 12.27, 4.57], [11.38, 9.65, 10.04], [13.5, 12.7, 13.9], [8.78, 4.93, 3.95], [0.24, 7.18, 10.68], [13.41, 13.35, 6.07], [3.01, 5.29, 9.67], [1.05, 12.6, 4.38], [5.23, 11.37, 6.94], [3.05, 8.39, 8.39], [12.01, 11.56, 7.0], [5.96, 10.21, 10.99], [0.85, 11.57, 9.89], [4.31, 10.5, 9.11], [4.14, 5.19, 6.45], [1.94, 10.22, 13.32], [7.66, 6.39, 2.15], [4.42, 10.25, 12.96], [5.3, 6.48, 3.15], [8.37, 10.07, 6.65], [12.59, 4.84, 13.91], [8.95, 7.81, 13.04], [7.2, 1.69, 12.82], [9.39, 5.62, 11.62], [8.8, 13.54, 6.27], [12.82, 4.53, 3.9], [8.24, 4.08, 9.95], [1.08, 10.01, 7.97]], "Sb": [[12.25, 10.67, 1.35], [4.73, 1.94, 9.12], [11.27, 7.82, 2.09], [12.9, 0.85, 11.98], [10.24, 6.82, 7.33], [2.19, 3.94, 2.6], [5.31, 6.67, 12.81], [6.41, 1.31, 4.22], [3.2, 3.63, 12.9], [3.78, 8.39, 4.35], [10.76, 0.49, 1.24], [7.57, 11.77, 0.45], [3.87, 14.05, 12.76], [8.07, 11.81, 11.63]], "Se": [[1.72, 12.2, 0.64], [8.79, 8.58, 1.78], [10.24, 12.07, 2.06], [6.07, 14.0, 11.33], [7.69, 0.23, 0.82], [0.02, 4.76, 11.67], [2.41, 6.43, 5.39], [10.27, 11.2, 5.45], [3.12, 3.23, 7.4], [4.95, 2.04, 0.05], [12.95, 9.39, 7.2], [6.81, 7.93, 11.02], [7.42, 12.06, 7.91], [8.3, 5.06, 7.72], [2.69, 1.92, 10.9], [5.31, 8.64, 0.41], [0.96, 6.21, 8.43], [7.31, 12.87, 4.25], [7.25, 1.79, 6.68], [13.71, 10.56, 3.57], [1.24, 8.57, 0.75], [13.31, 0.12, 1.72], [0.28, 5.72, 2.52], [12.59, 5.67, 5.96], [2.14, 11.12, 6.08], [9.26, 9.01, 8.73], [10.88, 4.65, 2.51], [13.77, 2.41, 4.29], [4.99, 6.27, 8.34], [5.78, 9.1, 5.9], [11.71, 7.23, 13.66], [1.44, 2.61, 0.42], [9.07, 7.18, 4.97], [9.12, 1.84, 10.01], [10.75, 13.73, 12.72], [4.92, 12.08, 0.39], [11.2, 6.32, 10.09], [5.72, 4.67, 4.73], [0.25, 0.46, 7.95], [10.41, 3.77, 12.9], [2.76, 7.66, 10.86], [11.21, 12.27, 9.21], [4.05, 0.56, 4.8], [10.01, 1.18, 4.09], [10.06, 10.01, 12.19], [11.18, 2.15, 7.39], [5.93, 3.74, 10.6], [0.13, 10.24, 11.77], [7.3, 5.38, 14.03], [3.72, 5.65, 1.43], [3.08, 12.39, 10.16]]}}, "density": {"method": "The volume that VASP's r²SCAN+rVV10 gave after the learned potential's quench.", "known_error": "It was about 4% under the measured density in 32 chalcogenide glasses and films.", "g_per_cm3": 4.92}, "thermal_conductivity": {"method": "Calculated by the harmonic theory of Allen and Feldman, in r²SCAN+rVV10 without spin, by our plane-wave PAW DFT code. That relaxed the cell's atoms again at its volume, to 0.003 eV/Å, and found its force constants by perturbation theory, at 300 eV and Γ. They were interpolated to 4×4×4 wavevectors, with the long-ranged forces of the Born charges. A mode's diffusivity sums its couplings to the others by the heat flux, and we gave that sum's delta function a Gaussian's standard deviation of 0.39 meV, which is four spacings of the lower half of the modes. The modes have Bose–Einstein statistics, and the structure is frozen at every temperature. Anharmonicity, the long free paths of sound waves, any electrons' heat and a film's interfaces are left out.", "known_error": "It usually reads low, and it failed its check on changes. For about 35 chalcogenide glasses and films at room temperature, it gave a median of about 0.75 of the measured value, and 0.6 to 1.15 for eight in ten. Most bulk selenides read about 0.7, as did Ge₂Sb₂Te₅, the best-measured film, while one laboratory's films and two Te-rich glasses mostly read high. It followed the changes among bulk Ge–Ga–Se glasses, but among like tellurides it did worse than assuming none. Other temperatures are unchecked, and many such glasses soften or crystallise below 600 K.", "at_300_k_w_per_m_k": 0.186, "along_x_y_and_z_at_300_k_w_per_m_k": [0.2, 0.171, 0.186], "by_temperature_w_per_m_k": {"100 K": 0.165, "150 K": 0.177, "200 K": 0.182, "250 K": 0.184, "300 K": 0.186, "400 K": 0.187, "500 K": 0.188, "600 K": 0.188}}, "dielectric_response": {"method": "Perturbation theory in r²SCAN+rVV10 by our DFT code, on one shifted k-point, with the ions' part from the harmonic modes at Γ. One soft mode can dominate that part in a cell.", "known_error": "These weren't checked against measurements, and defect levels in a quenched cell's gap can inflate them. In 99 chalcogenide cells the electronic constant was a median 6% above that of a method in VASP, and the static one 9%. In this cell, the program warned that the k-points may be too few for this response.", "electronic_dielectric_constant": 12.5, "static_dielectric_constant": 30.2, "mean_born_charges_e": {"Ge": 2.1, "Sb": 2.72, "Se": -2.19}}, "run_times": ["r²SCAN+rVV10 relaxation, perturbation theory with a field and Allen–Feldman sums in our DFT code (100 atoms): 903 s on 16 vCPUs (AMD EPYC)."]}